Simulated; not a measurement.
{"formula": "BaO", "space_group": "Fm-3m", "property": "an insulator's quasiparticle gap, as photoemission measures it", "method": {"name": "G₀W₀, starting from the crystal as relaxed in r²SCAN", "program": "dft", "settings": {"start": "PBE"}, "as_run": ["G₀W₀ from PBE, by the DFT code, on the structure that r²SCAN relaxed in the DFT code, with the screening's full dependence on frequency and without spin–orbit coupling or phonons."], "by_quantity": ["band gap, least direct gap: G₀W₀ from PBE"], "in_general": "One step of many-body perturbation theory corrects a starting functional's band edges for screened exchange and correlation. Excitons, phonons and spin–orbit coupling, which usually lower absorption edges, are left out. Started from r²SCAN it averaged 0.1 eV above 24 simple solids' measured gaps, and started from HSE06 0.3, scattering by 0.2. From r²SCAN, shallow filled d levels left gaps too narrow, by 1.4 eV in CuCl and 0.5 in ZnO, probably partly because our basis is incomplete. The DFT code calculates the quasiparticle levels. Our own scripts extrapolate them in plane waves and k-points, interpolate the corrections onto the crystal's denser bands, and for heavy atoms may estimate spin–orbit coupling from its effect in r²SCAN.", "caveats": ["One step of GW depends on its start. From PBE it usually leaves gaps too narrow, most with shallow filled d levels, or where it more than doubles PBE's gap."]}, "notes": ["G₀W₀ from PBE, by the DFT code, on the structure that r²SCAN relaxed in the DFT code, with the screening's full dependence on frequency and without spin–orbit coupling or phonons."], "values": {"band_gap_by_G₀W₀_from_PBE_in_eV": 3.72, "least_direct_gap_by_G₀W₀_from_PBE_in_eV": 3.72, "excess_of_the_least_direct_gap_over_the_band_gap_by_G₀W₀_from_PBE_in_eV": 0}, "structure": {"cell": {"a": 5.544}, "sites": [["Ba", "4a", 0, 0, 0], ["O", "4b", 0.5, 0.5, 0.5]], "relaxed_in": "r²SCAN", "starting_structure": "a measured one from the Crystallography Open Database"}, "notes_on_the_results": {"notes": ["Band gap by G₀W₀: 3.72 eV, direct, at X.", "In PBE, G₀W₀'s two edge states lie 2.05 eV apart. With bare exact exchange in place of PBE's exchange and correlation they would lie 11.1 eV apart, so screening takes back 7.4 eV. The quasiparticles' weights Z are 0.74 at the top and 0.83 at the bottom.", "Convergence: 128 k-points, with the screening and the empty bands cut off at 100 eV, give an unconverged 3.07 eV. Extrapolating the mesh, from 64 and 128 points, changes that by +0.03 eV. Extrapolating the basis, by runs with harder PAW files and cutoffs of up to 600 eV on a coarser mesh, changes it by +0.62 eV. The numerical error is about ±0.07 eV, mostly from the basis.", "Spin–orbit coupling narrows r²SCAN's gap by 0.04 eV."], "on_the_method": {"caveats": ["The numerical error is about ±0.07 eV, mostly from the basis."], "uncertainty_of_the_calculation": {"band gap": "0.07 eV"}}}, "run_times": {"this_calculation": ["G₀W₀@PBE quasiparticle energies with their ground state, 6 runs (2 atoms): from 3 s (2×2×2 k-mesh, 105 bands, 100 eV screening cutoff) to 4.3 min (2×2×2 k-mesh, 1,430 bands, 600 eV screening cutoff) on 4 vCPUs (AMD EPYC), summing to 6.4 min.", "r²SCAN single point with band energies (2 atoms, 6×6×6 k-mesh, bands at 9 k-points): 1 s on 4 vCPUs (Intel Xeon).", "r²SCAN+SOC single point with band energies (2 atoms, 6×6×6 k-mesh, with a search for the band edges over many further k-points): 5 s on 4 vCPUs (Intel Xeon).", "Together these used 26 vCPU-minutes."]}}